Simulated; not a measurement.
{"formula": "Mg8Rh2Ir", "space_group": "C2/m", "property": "Mössbauer parameters", "of": {"nucleus": "193Ir"}, "method": {"name": "r²SCAN", "program": "dft", "known_error": "These runs use's own PAW data, which differ from the ground state's."}, "notes": ["Spin–orbit coupling is left out, which can move the gradients at and beside Ir. In our tests it moved some heavy elements' by next to nothing, and Bi's in Bi₂Se₃ by over half."], "values": {"sites": {"Ir": {"isomer_shift_mm_per_s": 0.26, "quadrupole_splitting_mm_per_s": -1.63, "Vzz_1e21_V_per_m2": -10.5, "asymmetry": 0.24, "Vzz_axis": "at 50° to its shortest bond (to Mg)"}}}, "structure": {"cell": {"a": 13.839, "b": 4.454, "c": 6.948, "beta": 118.31}, "sites": [["Mg", "4i", 0.1202, 0, 0.4427], ["Mg", "4i", 0.172, 0, 0.9097], ["Mg", "4i", 0.3532, 0, 0.8007], ["Mg", "4i", 0.4667, 0, 0.2746], ["Rh", "4i", 0.2886, 0, 0.3439], ["Ir", "2a", 0, 0, 0]], "relaxed_in": "r²SCAN", "starting_structure": "a calculated one from the Alexandria database"}, "ground_state": {"method": "r²SCAN", "program": "dft", "energy_above_hull_meV_per_atom": 30, "magnetic_order": "none"}, "notes_on_the_results": {"notes": ["The parameters are for atoms at rest. Velocities are for the γ ray of 73 keV. The splitting has the sign of eQVzz, for the ground level's tabulated quadrupole moment Q of +751 mb (Stone, IAEA, INDC(NDS)-0833, 2021).", "At Ir, a coarser mesh of k-points changes the quadrupole splitting by 0.12 mm/s.", "By Löwdin's projections in the DFT code, Ir's d orbitals hold 8.74 electrons, and dxy + dx²−y² − (dxz + dyz)/2 − dz² is +0.01, with z along the axis of Vzz. These counts move charge from anions to cations, so they compare only between sites with like neighbours, and to about 0.03 electron. A positive imbalance makes Vzz more positive, but uneven p orbitals, which aren't counted, often outweigh it.", "The isomer shift is against Ir metal, from the density at the nucleus by a straight line that is fitted to the measured shifts of 7 sites. So few sites make the known error itself unsure, and five of them are complex ions, which we calculated in salts of our own choice."]}, "run_times": {"this_property": ["r²SCAN single point with electric field gradients (11 atoms, 1,125 k-points): 90 s on 4 vCPUs (Intel Xeon).", "r²SCAN single point with electric field gradients on a coarser k-mesh as a check (11 atoms, 480 k-points): 30 s on 4 vCPUs (Intel Xeon).", "r²SCAN single point (11 atoms, 480 k-points): 15 s on 16 vCPUs (AMD EPYC).", "Together these used 12 vCPU-minutes."]}}